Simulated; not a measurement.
{"material": "amorphous SiO₂/largely crystalline HfO₂ with an oxide layer of 75% Ti and 25% Eu", "family": "dipole layers between amorphous silica and largely crystalline hafnia", "design": {"dopant": "Eu", "codopant": "Ti", "share": 75}, "added_cations_1e14_per_cm2": {"Eu": 1.81, "Ti": 5.44}, "method": "Learned potentials made this structure. NEP89 quenched the two films, and PET-MAD relaxed them, and then, with every mass set to 25 u, melted the middle of the stack at 5000 K, held it at 3200 K for 4.5 ps, cooled it to 1400 K in 9 ps and then to 100 K, and relaxed it. r²SCAN in VASP at 420 eV (PAW, Γ point, dipole correction) then relaxed it for up to 12 steps, towards 0.12 eV/Å. Atoms tagged 0 stayed where the potentials put them, and those tagged 2 moved as one body. A threshold shift is the vacuum step of a blank, which is the same stack with a layer of HfO₂, less this stack's. The learned potential is poor for open 4f shells, so it melted Y in place of Eu, and only the DFT relaxation tells the two apart. There Eu is trivalent, with its 4f electrons held in the core, so their levels are left out of the gap. Our DFT code has no PAW file of Eu, Gd or Yb with 4f in the core, so VASP calculated these cells. The undoped ones are our DFT code's.", "check_against_measurements": "This method missed its check: for six elements, differences between mean shifts were 0.32 V off, where 0.25 was allowed and predicting no change gives 0.44. That supports a large change's direction, and not its size. The other quantities are unchecked. No measured shift was compared for Eu. Measured with Ti alone, in other stacks: about +0.25 V for 1 nm of its oxide (Maeng et al., Applied Physics Letters 96, 082905, 2010).", "limits": "There is no silicon channel, gate metal or fixed charge, and the layer was put at the interface by hand. The potentials have no explicit long-range electrostatics. PET-MAD's energies favour large dipoles more than r²SCAN's do, so it probably exaggerates differences between layers. The slab's free faces can set its gap. The melt's height is fixed by an assumed volume for each oxide, which the added thickness mostly repeats.", "note": "This is one small glass. Its step scatters from glass to glass by 0.6 to 1.2 V, depending on the layer, so only the mean of many is a prediction. A state's shares are of its weight inside VASP's PAW spheres, and another division would give other shares.", "zero_of_the_shifts": "The blank only adds HfO₂ to HfO₂, which should shift nothing, yet its vacuum step lies 0.26 ± 0.05 V from that of the stack with no layer, for an unknown cause. So the zero of these shifts is unsure by about that much, and those from the blank were mostly more negative than the measured ones. This layer's mean shift is negative from the blank and positive from the stack with no layer, so the calculation doesn't show which way it moves a threshold.", "threshold_shift_of_all_cells_V": {"mean": -0.197, "standard_error": 0.057, "cells": 125, "mean_from_the_stack_with_no_layer": 0.061}, "r2SCAN": {"vacuum_step_hafnia_less_silica_eV": -2.317, "slab_gap_eV": 2.956, "highest_filled_state_shares": {"O": 0.96, "Si": 0.01, "Hf": 0.0, "Ti": 0.01, "Eu": 0.02}, "lowest_empty_state_shares": {"O": 0.09, "Si": 0.0, "Hf": 0.04, "Ti": 0.87, "Eu": 0.01}, "threshold_shift_V": 1.543, "largest_force_left_eV_per_angstrom": 0.11, "dopants": {"Eu": {"effective_coordination_number": 5.35, "oxygen_bond_angstrom": 2.285, "share_of_its_oxygens_on_Si": 0.23, "share_of_its_oxygens_on_Hf": 0.69}, "Ti": {"effective_coordination_number": 4.49, "oxygen_bond_angstrom": 1.883, "share_of_its_oxygens_on_Si": 0.41, "share_of_its_oxygens_on_Hf": 0.5}}, "Si_O_Si_bridges": 40, "oxygens_on_one_Si": 16, "O_O_bonds": 0}, "structure_from_the_learned_potentials": {"cell_angstrom": [10.5, 10.5, 29.0], "elements": "O O O O O O Si O O O O Si O Si O O O O O O Si Si O O O Si O O Si Si O O Si O O O Si Si O O O Si O Si O Si O O O O O Si Si Si O O Si Si O Si O Si O Si O O O Si O O O Si O O O Hf O O O Hf Hf Hf O O O Hf Hf O O O O O O O O O O O Hf O O Hf O Hf O Hf O O Hf Hf O O Hf O O Hf Hf Hf O O O O O Hf Hf Hf O O O O O O Hf O O O Hf Hf O O Hf Hf O O O O O Ti O O Ti O Ti Ti O O O O Ti Eu O O O Eu O O Ti", "tags": "10001101011011010100010001101011110100110100101110011000110110110010001012112222121121221212222111111221211221212112211222212111121221121112221211111111111111111111111", "positions_angstrom": [[9.069, 7.703, 17.913], [0.661, 9.747, 8.179], [6.392, 0.08, 5.915], [7.056, 6.276, 7.804], [7.91, 1.928, 15.641], [6.662, 4.291, 9.778], [3.548, 4.322, 8.426], [9.232, 1.432, 11.84], [1.014, 5.761, 5.556], [1.543, 8.959, 10.34], [9.934, 10.002, 17.846], [2.032, 4.522, 5.855], [3.293, 7.389, 11.262], [7.553, 8.808, 9.636], [0.21, 8.219, 6.061], [8.776, 1.891, 9.368], [8.786, 9.761, 6.904], [3.63, 5.383, 9.613], [6.623, 9.384, 8.329], [3.448, 2.837, 9.074], [7.683, 5.137, 8.735], [6.271, 7.213, 12.057], [4.848, 4.446, 7.457], [6.923, 8.059, 5.979], [3.56, 4.6, 5.204], [9.874, 6.816, 9.372], [5.465, 3.416, 12.372], [0.083, 6.417, 7.968], [1.534, 10.278, 9.45], [8.781, 2.547, 7.929], [6.967, 6.342, 13.347], [2.838, 4.947, 12.107], [2.335, 8.583, 11.674], [3.078, 9.826, 12.301], [0.452, 0.403, 5.801], [3.357, 2.796, 13.774], [10.4, 6.648, 6.358], [6.131, 1.59, 6.482], [0.442, 6.652, 10.583], [7.975, 4.154, 12.06], [1.228, 3.154, 5.406], [4.97, 2.884, 13.847], [7.602, 1.926, 7.041], [0.953, 1.858, 6.368], [9.017, 8.197, 9.193], [5.069, 4.354, 5.85], [8.766, 5.718, 9.762], [6.901, 7.676, 10.6], [6.804, 1.949, 10.987], [2.431, 1.623, 6.977], [10.278, 2.245, 7.422], [0.336, 1.266, 11.939], [8.17, 1.179, 10.671], [3.51, 1.493, 8.169], [5.62, 2.829, 5.53], [5.017, 1.381, 7.635], [9.079, 9.04, 16.827], [6.675, 3.544, 11.274], [8.871, 6.285, 5.871], [3.751, 5.865, 11.144], [0.903, 0.93, 10.424], [7.275, 6.494, 6.213], [5.292, 5.976, 11.603], [0.162, 6.698, 12.182], [2.263, 4.556, 7.467], [8.531, 4.134, 7.797], [7.872, 10.121, 10.504], [10.399, 9.663, 6.734], [6.222, 5.468, 5.458], [3.064, 0.186, 8.978], [1.187, 7.888, 12.738], [7.186, 9.444, 6.794], [4.543, 10.002, 16.157], [4.072, 10.423, 23.784], [2.149, 5.315, 18.484], [9.384, 2.541, 19.72], [9.308, 2.776, 21.783], [7.568, 7.983, 23.739], [7.574, 10.425, 23.787], [5.819, 4.024, 23.367], [5.871, 9.255, 19.76], [7.571, 1.365, 22.262], [5.404, 4.051, 14.901], [7.8, 9.416, 20.044], [4.069, 2.73, 23.734], [9.233, 5.728, 18.946], [4.074, 6.61, 22.261], [9.321, 0.246, 21.973], [0.445, 10.497, 12.985], [4.068, 5.173, 23.792], [5.459, 1.39, 14.434], [2.314, 2.77, 21.781], [0.574, 5.17, 23.796], [9.316, 8.024, 21.781], [5.823, 0.247, 21.969], [7.117, 5.343, 17.215], [1.108, 0.174, 15.656], [2.888, 8.189, 17.357], [5.789, 2.245, 19.436], [0.177, 4.188, 19.846], [0.136, 6.866, 19.974], [5.824, 9.275, 23.359], [5.817, 2.773, 21.778], [1.308, 4.436, 16.72], [7.569, 5.175, 23.796], [9.608, 8.783, 19.64], [0.542, 2.743, 15.835], [0.564, 2.728, 23.737], [9.318, 4.025, 23.371], [6.463, 0.849, 16.383], [5.823, 5.494, 21.977], [3.887, 1.628, 20.145], [7.571, 6.613, 22.266], [4.242, 6.552, 20.13], [7.6, 1.658, 20.196], [2.325, 9.272, 23.359], [0.575, 6.607, 22.264], [5.757, 5.744, 18.951], [9.528, 2.108, 17.775], [2.33, 8.019, 21.774], [7.564, 2.732, 23.739], [4.078, 7.981, 23.732], [9.322, 5.498, 21.984], [2.126, 3.704, 19.684], [4.071, 1.361, 22.259], [8.232, 3.526, 16.759], [1.822, 2.832, 17.957], [5.849, 7.903, 18.317], [0.744, 1.57, 20.138], [0.579, 7.978, 23.731], [4.711, 5.99, 17.094], [2.322, 5.492, 21.974], [9.322, 9.276, 23.364], [3.79, 9.316, 19.872], [7.622, 9.692, 16.517], [0.572, 10.419, 23.79], [6.304, 5.697, 15.346], [2.407, 0.211, 19.722], [8.179, 3.971, 19.005], [2.319, 0.244, 21.97], [0.57, 1.36, 22.264], [2.32, 4.024, 23.367], [4.826, 4.017, 19.32], [5.824, 8.022, 21.774], [8.211, 4.783, 14.961], [9.141, 7.07, 12.532], [5.748, 8.559, 12.694], [0.74, 9.383, 14.342], [1.992, 4.883, 14.973], [9.893, 8.696, 15.442], [2.742, 9.769, 16.414], [0.978, 2.596, 12.556], [1.97, 3.947, 13.344], [0.615, 1.434, 17.018], [5.768, 0.358, 18.546], [0.166, 5.245, 12.949], [2.528, 8.932, 14.757], [6.447, 2.563, 17.531], [4.72, 7.762, 16.853], [2.371, 7.44, 19.441], [2.22, 0.444, 17.778], [7.53, 6.348, 19.992], [1.018, 9.308, 19.89], [4.563, 9.802, 13.787], [5.488, 7.593, 15.261], [9.931, 4.962, 17.17], [8.642, 5.336, 13.226]]}, "structure_after_r2SCAN": {"cell_angstrom": [10.5, 10.5, 29.0], "elements": "O O O O O O Si O O O O Si O Si O O O O O O Si Si O O O Si O O Si Si O O Si O O O Si Si O O O Si O Si O Si O O O O O Si Si Si O O Si Si O Si O Si O Si O O O Si O O O Si O O O Hf O O O Hf Hf Hf O O O Hf Hf O O O O O O O O O O O Hf O O Hf O Hf O Hf O O Hf Hf O O Hf O O Hf Hf Hf O O O O O Hf Hf Hf O O O O O O Hf O O O Hf Hf O O Hf Hf O O O O O Ti O O Ti O Ti Ti O O O O Ti Eu O O O Eu O O Ti", "tags": "10001101011011010100010001101011110100110100101110011000110110110010001012112222121121221212222111111221211221212112211222212111121221121112221211111111111111111111111", "positions_angstrom": [[9.284, 8.378, 17.739], [0.661, 9.747, 8.179], [6.392, 0.08, 5.915], [7.056, 6.276, 7.804], [8.228, 2.537, 15.523], [6.655, 4.326, 9.771], [3.548, 4.322, 8.426], [9.29, 1.549, 11.809], [1.014, 5.761, 5.556], [1.38, 9.197, 10.448], [10.127, 10.681, 17.588], [2.032, 4.522, 5.855], [3.223, 7.555, 11.01], [7.595, 8.873, 9.602], [0.21, 8.219, 6.061], [8.711, 1.94, 9.38], [8.786, 9.761, 6.904], [3.635, 5.42, 9.574], [6.623, 9.384, 8.329], [3.448, 2.837, 9.074], [7.683, 5.137, 8.735], [6.224, 7.404, 11.906], [4.848, 4.446, 7.457], [6.923, 8.059, 5.979], [3.56, 4.6, 5.204], [9.884, 6.855, 9.364], [5.397, 3.665, 12.278], [0.083, 6.417, 7.968], [1.496, 10.396, 9.415], [8.781, 2.547, 7.929], [6.974, 6.656, 13.204], [2.766, 5.161, 12.048], [2.388, 8.767, 11.604], [3.211, 9.999, 12.145], [0.452, 0.403, 5.801], [3.39, 3.159, 13.884], [10.4, 6.648, 6.358], [6.131, 1.59, 6.482], [0.468, 6.776, 10.573], [7.949, 4.307, 12.073], [1.228, 3.154, 5.406], [4.996, 3.374, 13.834], [7.602, 1.926, 7.041], [0.953, 1.858, 6.368], [9.052, 8.249, 9.171], [5.069, 4.354, 5.85], [8.78, 5.745, 9.753], [6.936, 7.685, 10.473], [6.827, 2.025, 11.13], [2.431, 1.623, 6.977], [10.278, 2.245, 7.422], [0.413, 1.546, 11.777], [8.17, 1.242, 10.708], [3.51, 1.493, 8.169], [5.62, 2.829, 5.53], [5.017, 1.381, 7.635], [9.264, 9.666, 16.621], [6.682, 3.648, 11.279], [8.871, 6.285, 5.871], [3.693, 6.029, 11.053], [0.918, 1.189, 10.247], [7.275, 6.494, 6.213], [5.203, 6.183, 11.58], [0.239, 6.932, 12.173], [2.263, 4.556, 7.467], [8.531, 4.134, 7.797], [7.87, 10.181, 10.514], [10.399, 9.663, 6.734], [6.222, 5.468, 5.458], [3.064, 0.186, 8.978], [1.314, 8.073, 12.75], [7.186, 9.444, 6.794], [4.77, 10.576, 15.998], [4.358, 11.246, 23.538], [2.413, 5.989, 18.236], [9.672, 3.288, 19.482], [9.594, 3.6, 21.536], [7.854, 8.806, 23.492], [7.86, 11.249, 23.54], [6.105, 4.848, 23.12], [6.141, 10.009, 19.548], [7.857, 2.189, 22.015], [5.426, 4.642, 14.764], [8.066, 10.177, 19.81], [4.356, 3.554, 23.487], [9.51, 6.448, 18.715], [4.36, 7.434, 22.014], [9.607, 1.07, 21.726], [0.666, 10.766, 12.783], [4.355, 5.997, 23.546], [5.667, 1.97, 14.423], [2.6, 3.594, 21.535], [0.86, 5.993, 23.55], [9.602, 8.848, 21.534], [6.109, 1.071, 21.723], [7.321, 6.048, 17.047], [1.294, 0.734, 15.396], [3.145, 8.872, 17.161], [6.066, 3.013, 19.2], [0.44, 4.932, 19.589], [0.383, 7.625, 19.746], [6.11, 10.099, 23.112], [6.103, 3.597, 21.532], [1.548, 5.14, 16.491], [7.855, 5.998, 23.55], [9.864, 9.522, 19.412], [0.875, 3.434, 15.458], [0.85, 3.551, 23.49], [9.604, 4.848, 23.124], [6.725, 1.53, 16.197], [6.109, 6.318, 21.73], [4.127, 2.433, 19.889], [7.857, 7.437, 22.02], [4.553, 7.339, 19.922], [7.878, 2.436, 19.964], [2.611, 10.096, 23.113], [0.861, 7.431, 22.017], [6.054, 6.514, 18.724], [9.876, 2.859, 17.545], [2.616, 8.843, 21.528], [7.85, 3.555, 23.493], [4.364, 8.804, 23.486], [9.608, 6.321, 21.738], [2.365, 4.372, 19.415], [4.357, 2.185, 22.012], [8.456, 4.195, 16.599], [2.07, 3.521, 17.677], [6.137, 8.663, 18.112], [1.065, 2.391, 19.918], [0.866, 8.802, 23.484], [4.944, 6.743, 16.899], [2.609, 6.316, 21.727], [9.608, 10.1, 23.118], [4.067, 10.113, 19.628], [7.814, 10.308, 16.278], [0.858, 11.243, 23.543], [6.368, 6.273, 15.222], [2.669, 0.963, 19.481], [8.462, 4.691, 18.78], [2.605, 1.068, 21.724], [0.856, 2.183, 22.017], [2.606, 4.847, 23.12], [5.168, 4.788, 19.081], [6.11, 8.846, 21.528], [8.25, 5.297, 14.862], [9.215, 7.358, 12.464], [5.756, 8.825, 12.392], [0.96, 9.758, 14.19], [2.226, 5.552, 14.762], [10.079, 9.181, 15.287], [2.95, 10.419, 16.195], [1.047, 2.871, 12.409], [1.945, 4.236, 13.373], [0.873, 2.11, 16.672], [6.038, 1.113, 18.344], [0.157, 5.486, 12.961], [2.761, 9.409, 14.63], [6.689, 3.29, 17.298], [5.018, 8.552, 16.631], [2.632, 8.137, 19.2], [2.419, 1.134, 17.534], [7.822, 7.089, 19.78], [1.244, 10.115, 19.674], [4.798, 10.238, 13.554], [5.753, 8.251, 15.024], [10.165, 5.645, 16.939], [8.647, 5.625, 13.09]]}, "run_times": ["melt and quench of 2 cells with the learned potential PET-MAD, 64 runs (167 atoms): 2,162 to 5,588 s each on 4 vCPUs (AMD EPYC, Intel Xeon).", "r²SCAN relaxation in VASP, 128 runs (167 atoms): 905 to 18,581 s each on 16 vCPUs (AMD EPYC, Intel Xeon).", "HSE06 single point in VASP, 4 runs (167 atoms): 1,545 to 2,309 s each on 16 vCPUs (AMD EPYC)."]}